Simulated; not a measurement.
{"formula": "NaVO2(IO3)2·H2O", "space_group": "P2_1", "property": "band gap", "method": {"name": "HSE06, without phonons or spin–orbit coupling, but for the values that name the coupling", "program": "dft"}, "notes": ["The change that spin–orbit coupling makes to the gap is from HSE06 made self-consistent with it.", "Coordinates of k are in the reciprocal axes of the conventional cell."], "structure": {"cell": {"a": 8.95, "b": 5.051, "c": 9.108, "beta": 111.42}, "sites": [["Na", "2a", 0.0377, 0, 0.3204], ["V", "2a", 0.2731, 0.4774, 0.618], ["H", "2a", 0.0308, 0.4776, 0.1634], ["H", "2a", 0.1178, 0.2922, 0.0835], ["I", "2a", 0.324, 0.0665, 0.9385], ["I", "2a", 0.3729, 0.6463, 0.3114], ["O", "2a", 0.1176, 0.3446, 0.1868], ["O", "2a", 0.1187, 0.2928, 0.5336], ["O", "2a", 0.1227, 0.2002, 0.8806], ["O", "2a", 0.2174, 0.7008, 0.7181], ["O", "2a", 0.2487, 0.8493, 0.1523], ["O", "2a", 0.2558, 0.713, 0.4388], ["O", "2a", 0.3909, 0.2371, 0.7877], ["O", "2a", 0.4242, 0.3062, 0.0888], ["O", "2a", 0.479, 0.4078, 0.5813]], "relaxed_in": "r²SCAN+rVV10", "starting_structure": "a calculated one from the Materials Project"}, "values": {"band_gap_eV": 4.42, "gap_type": "indirect", "valence_top_at": "zone-boundary point k = (0, 0, 0.5)", "conduction_bottom_at": "zone-boundary point k = (0.5, 0.5, −0.5)", "least_direct_gap_eV": 4.5, "least_direct_gap_at": "zone-boundary point k = (0.5, 0, 0)", "band_gap_with_spin_orbit_eV": 4.4, "least_direct_gap_with_spin_orbit_eV": 4.48}, "ground_state": {"method": "r²SCAN+rVV10", "program": "dft", "energy_above_hull_meV_per_atom": 0, "band_gap_eV": 3.27, "band_gap_with_spin_orbit_eV": 3.25, "magnetic_order": "none"}, "notes_on_the_results": {"on_the_method": {"known_error": "In our tests on 35 oxides of early transition metals to which it gave over 4 eV, HSE06's gap was always wider than the measured one, mostly an edge of absorption, by 1.0 eV on average."}}, "run_times": {"this_property": ["HSE06 single point with band energies, 2 runs (30 atoms): 38 s (12 k-points, bands at 3 k-points) and 56 s (18 k-points, bands at 6 k-points) on 16 vCPUs (AMD EPYC).", "HSE06+SOC single point with band energies (30 atoms, 12 k-points, bands at 3 k-points): 3.5 min on 32 vCPUs (AMD EPYC).", "Together these used 2.3 vCPU-hours."]}}